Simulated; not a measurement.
{"formula": "ScHf6Zr", "space_group": "Amm2", "property": "optical response and colour of a metal", "method": {"name": "r²SCAN", "program": "dft", "known_error": "In our tests on 21 metals, its reflectance near 633 nm missed the measured one by 4 percentage points in the median, but by 19 to 28 in copper, TiN and AuAl₂, and in an earlier test by 38 in VN."}, "notes": ["The spectrum is that of independent particles, without local fields or spin–orbit coupling. The free electrons' damping isn't calculated, but taken as 0.1 eV. The transitions between bands are smeared by 0.1 eV, and their lifetimes, which would smooth peaks and dips, are left out.", "A reflectance is a flat surface's at normal incidence, and the colour is that of its mirror reflection in daylight. They and ε are means over polarisations. The film is free-standing and has that mean ε, and the sunlight is AM1.5G. The sphere is far smaller than the wavelength, and a value for a range is a mean over photon energy. The dip is the lowest clear local minimum from 390 to 750 nm, and its place is only rough.", "The lowest plasmon is taken as the first energy at which ε₁ rises through zero with an ε₂ under 2, or under 5 if that zero is sharp. The strongest peak of energy loss can lie far higher. Over 8 eV ε₁ often grazes zero, so the plasmon can be many eV wide, and another zero could have counted. Its energy hasn't been tested against measurement."], "structure": {"cell": {"a": 5.049, "b": 6.432, "c": 11.141}, "sites": [["Sc", "2a", 0, 0, 0], ["Hf", "2a", 0, 0, 0.4987], ["Hf", "2b", 0.5, 0, 0.3327], ["Hf", "4d", 0, 0.2476, 0.2493], ["Hf", "4e", 0.5, 0.2476, 0.5835], ["Zr", "2b", 0.5, 0, 0.8308]], "relaxed_in": "r²SCAN", "starting_structure": "a calculated one from the Alexandria database"}, "values": {"unscreened_plasma_energy_of_free_electrons_eV": 3.59, "least_unscreened_plasma_energy_over_polarisations_eV": 3.44, "polarisation_of_plasmon_and_onset": "none, as they are those of the mean ε", "lowest_plasmon_eV": 8.87, "interband_onset_eV": null, "reflectance_percent": {"450 nm": 55, "550 nm": 58, "633 nm": 52, "650 nm": 52}, "permittivity_at_633_nm": {"ε1": 4.6, "ε2": 22}, "dip_in_reflectance": {"wavelength_nm": 630, "reflectance_percent": 52}, "interband_ε2": {"0.5 eV": 28, "0.75 eV": 38, "1 eV": 45, "1.25 eV": 30, "1.5 eV": 25, "2 eV": 23, "3 eV": 19, "5 eV": 6.4}, "colour_CIELAB": {"L*": 80, "a*": -5, "b*": 0, "C*": 5}, "sunlight_absorbed_by_an_opaque_piece_percent": 42, "daylight_through_a_10_nm_film_percent": 18, "width_of_hyperbolic_range_eV": 0.0, "absorption_of_a_small_sphere_in_water_um2_per_um3": {"400 to 700 nm": 12, "700 to 1350 nm": 4.8}, "mean_interband_ε2_from_800_to_2500_nm": 34}, "ground_state": {"method": "r²SCAN", "program": "dft", "energy_above_hull_meV_per_atom": 6, "magnetic_order": "none"}, "notes_on_the_results": {"notes": ["The free electrons' plasma energy is 3.59 eV (3.4 along a, 3.6 along b and 3.7 along c). The mean ε₁ first rises through zero at 0.58 eV, but with an ε₂ of 36 that is too damped to count as a plasmon. The lowest zero that is sharp, or has little loss, is the plasmon at 8.87 eV. By axis, the lowest plasmons are: none under 8 eV (a zero at 0.48 eV is too damped) along a, 7.74 eV (a zero at 0.67 eV is too damped) along b and none under 8 eV (a zero at 0.66 eV is too damped) along c.", "Up to 8 eV, the mean ε₂ of the transitions between bands has a local peak of 47 at 0.9 eV. It is already over 1 at 0.3 eV, the lowest energy that is looked at, so no onset is given. A clear window, in which it stays under 1 just above the plasmon, is looked for only where the plasmon lies under 5 eV.", "At 633 nm, by axis, ε is −1.9 + 31i along a, 8.0 + 18i along b and 7.8 + 18i along c. Depending on the polarisation, it reflects 61% along a, 47% along b and 47% along c, a contrast of 14 points.", "The absorption of a small sphere of it in water has no strong, clear peak between 0.5 and 5 eV, but rises to 81 μm² per μm³ by 5 eV. The sphere's plasmon needs ε₁ near −3.5 and a small ε₂.", "From 1.81 eV to 2.57 eV, ε₁ is negative for one polarisation and positive for another, and that is the widest of several such stretches. But to count as hyperbolic it has to be larger in size than ε₂ in both, and no such range is 0.05 eV wide. Within that stretch it comes nearest at 2.24 eV, where ε is −11 + 28i along a, 9.2 + 25i along b and 9.5 + 24i along c."]}, "run_times": {"this_property": ["r²SCAN single point with independent-particle optics (8 atoms, 320 k-points, 160-point k-mesh for the optics, 184 bands, k·p interpolation between the k-points): 2.5 min on 4 vCPUs (AMD EPYC)."]}}